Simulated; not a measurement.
{"formula": "Ca2Ag3Cl8", "space_group": "C2/m", "property": "effective masses", "method": {"name": "r²SCAN+rVV10 without spin–orbit coupling or phonons, as the bare bands' conductivity masses, averaged over each edge's carriers at 300 K", "program": "The DFT code and BoltzTraP2 26.3.1"}, "notes": ["A carrier's mass is the harmonic mean over directions.", "The distance to the next band is the least at one k-point, among the states within 0.1 eV of the edge.", "The masses are averaged over magnetic domains.", "The moments are held in their order, which a real crystal may have lost at 300 K. Another order, even of nearly the same energy, can halve or double a heavy mass.", "Values are capped at 50 mₑ. A heavier mass is only rough, and the interpolation's noise can make it far too light.", "The remaining notes are on the crystal's structure and ground state.", "r²SCAN+rVV10 can choose the wrong magnetic order, or give one to a crystal that really has none."], "caution": "Some of these results are doubtful; see the notes after them.", "values": {"electron_mass_mₑ": 4.9, "electron_masses_by_direction_mₑ": {"along b": 1.7, "at 19° from [101]": 32, "at 17° from [10−1]": "over 50"}, "electron_density_of_states_mass_mₑ": 11, "effective_density_of_conduction_states_at_300_K_per_cm3": 8.6e+20, "distance_to_the_next_conduction_band_of_its_spin_eV": 3.62, "hole_mass_mₑ": 11, "hole_masses_by_direction_mₑ": {"along b": 7.9, "at 17° from the normal to the bc plane": 9.6, "at 17° from c": 31}, "hole_density_of_states_mass_mₑ": 15, "effective_density_of_valence_states_at_300_K_per_cm3": 1.4e+21, "distance_to_the_next_valence_band_of_its_spin_eV": 0.0}, "structure": {"cell": {"a": 12.774, "b": 7.885, "c": 6.508, "beta": 94.02}, "sites": [["Ag", "2a", 0, 0, 0], ["Ag", "4h", 0, 0.2468, 0.5], ["Ca", "4i", 0.2667, 0, -0.0003], ["Cl", "4i", 0.1145, 0, 0.6598], ["Cl", "4i", 0.3937, 0, 0.3478], ["Cl", "8j", 0.1381, 0.2342, 0.1644]], "relaxed_in": "r²SCAN+rVV10", "starting_structure": "a calculated one from the Alexandria database"}, "ground_state": {"method": "r²SCAN+rVV10", "program": "dft", "energy_above_hull_meV_per_atom": 61, "magnetic_order": "antiferromagnetic"}, "notes_on_the_results": {"notes": ["Electrons: 1.72 mₑ along b, 32.4 at 19° from [101] and 240 at 17° from [10−1], with a harmonic mean of 4.86. Their density-of-states mass, with all bands and valleys, is 10.5 mₑ. At the edge's own wavevector, the next band of its spin lies 4.75 eV higher. Among the states within 0.1 eV of the edge, that vertical distance falls to about 3.62 eV.", "The gap of these bands, 0.19 eV, is well under HSE06's, 0.65, so their edges may be other states than the real ones, or have other shapes.", "The magnetic cell is twice as large as the crystal's primitive cell. That folds the bands, so the next band can be the same one, brought from another wavevector.", "A check of the slopes at some points suggests that the interpolation makes the holes about 12% too heavy.", "The remaining notes are on the crystal's structure and ground state.", "In r²SCAN+rVV10, a gap as narrow as this crystal's is often half the real one, or less."], "on_the_method": {"known_error": "We have no test on magnets or on bands as narrow as its electrons' and holes', whose masses depend strongly on the functional, and whose real carriers often hop as small polarons."}}, "run_times": {"this_property": ["r²SCAN+rVV10 single point with band energies, 9 runs (26 atoms, 192 k-points, spin-polarised): from 2.8 min (bands at 1 k-point) to 7.9 min (bands at 142 k-points) on 16 vCPUs (Intel Xeon), summing to 47 min.", "BoltzTraP2, band interpolation and Boltzmann transport (26 atoms, 18 bands, 574 irreducible k-points): 8 s on 4 vCPUs (AMD EPYC).", "Together these used 12 vCPU-hours."]}}